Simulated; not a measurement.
{"formula": "B", "space_group": "Pnnm", "property": "doping limits", "method": {"name": "r²SCAN supercells of the charged native defects, at one k-point, corrected for their size, and set against HSE06's band edges", "program": "VASP 6.6.1, with our DFT code for the band edges and the permittivity, and pydefect 0.10.1 for the correction", "known_error": "Where two crystals' limits differed by 0.75 eV or more, the one with the lower value had reached the higher measured carrier density in 26 of 26 p-type pairs, mostly against three oxides, and 36 of 47 n-type ones, and in wide gaps the limits can be too hopeful by 0.7 eV or more."}, "notes": ["A limit is the Fermi level at which the first of these native defects costs nothing, and says nothing of whether a dopant dissolves or is shallow.", "The remaining notes are on the crystal's structure and ground state.", "A real form can lie above another if it is made at high pressure or temperature. DFT can also misrank two forms, as r²SCAN puts rutile above anatase, and hcp Co above bcc.", "The gap in r²SCAN is typically 20 to 30% too narrow, by our tests."], "caution": "The crystal's structure or ground state is in some doubt; see the notes after the results.", "values": {"host_band_gap_eV": 2.21, "p_type_limit_above_valence_band_eV": -0.32, "n_type_limit_below_conduction_band_eV": null, "growth_for_these_limits": "that of the element itself"}, "structure": {"cell": {"a": 5.032, "b": 5.6, "c": 6.935}, "sites": [["B", "4g", 0.1479, 0.2292, 0], ["B", "4g", 0.3302, 0.9807, 0], ["B", "4g", 0.3357, 0.4924, 0], ["B", "8h", 0.1531, 0.4072, 0.2081], ["B", "8h", 0.1606, 0.7192, 0.1253]], "relaxed_in": "r²SCAN", "starting_structure": "a calculated one from the Materials Project"}, "ground_state": {"method": "r²SCAN", "program": "our DFT code", "energy_above_hull_meV_per_atom": 29, "magnetic_order": "none"}, "notes_on_the_results": {"notes": ["The limits are from vacancies of B; interstitial B. Of the sites of B, only three were calculated. Net charges are in brackets, with any spin. The elements' usual charges are no guide here, so each is taken with its electrons paired at growing charges of both signs, up to one that is too great for it, and beyond 4 only as far as its ions' full charges lead. Unpaired electrons are tried where one of those states has a level for them. A listed state needn't be the defect's stable one anywhere in the gap, and at a high charge may include carriers that the host traps beside it. A defect that rebuilds its bonds in a way that wasn't calculated may cost less, which would make a limit too hopeful. The supercell has 112 atoms, and its images lie 10.1 Å apart. There, at one mean-value k-point, away from Γ, VASP relaxed 40 defect structures with PBEsol, and then, with r²SCAN, each defect's best at each charge that it held. A relaxation stops, often at its first step in the second functional, once it is predicted to gain under 4 meV more in the first or 8 meV in the second, and that gain is counted. One that runs out of steps may have up to 50 meV left. The size correction (after Kumagai and Oba) uses a static permittivity of 9 to 21 by axis.", "Aligned by the mean electrostatic potential, HSE06's valence-band top lies 0.44 eV below r²SCAN's, and its conduction-band bottom 0.16 eV above r²SCAN's, whose gap is 1.61 eV with the supercell's settings.", "p-type limit: −0.32 eV, counted from the valence-band top into the gap, and so inside the band. Only with the Fermi level there would the B vacancy (+) cost nothing. This is with a chemical potential, counted from the element at 0 K, of 0.00 eV for B, in equilibrium with elemental B.", "In that growth, with the Fermi level at the valence-band top, the formation energies, in the order in which the donors would pin it, are 0.32 eV for the B vacancy (+), 1.69 eV for interstitial B (3+), 2.10 eV for interstitial B (2+, spin 1/2), 3.93 eV for the B vacancy (3+), 3.13 eV for the B vacancy (2+, spin 1/2) and 2.59 eV for interstitial B (+). Where a defect costs more at a greater charge, by these energies it never takes that charge with the Fermi level in the gap. Around the B vacancy (+), its 4 nearest B (at first 1.67 to 1.90 Å away) move by up to 0.5 Å outwards.", "n-type limit: not settled, since the atoms didn't settle around one form of the B vacancy (3−), which might pin first. The structures that did settle put it at −0.65 eV or more, counted from the conduction-band bottom into the gap. Only with the Fermi level at that value would the B vacancy (3−) cost nothing. This is in the same growth.", "In that growth, with the Fermi level at the conduction-band bottom, the formation energies, in the order in which the acceptors would pin it, are 1.96 eV for the B vacancy (3−), 1.53 eV for the B vacancy (2−, spin 1/2), 1.22 eV for the B vacancy (−) and 4.57 eV for interstitial B (−). Where a defect costs more at a greater charge, by these energies it never takes that charge with the Fermi level in the gap. For interstitial B (3−) there is only a rough estimate from PBEsol, by which it would pin the Fermi level later. Around the B vacancy (3−), one B atom nearby moves 1.0 Å, to lie between two empty sites, and then has 4 B at 1.79 to 1.94 Å.", "A hole or an electron in a wide orbital that is made of a band's own states is taken to move with that band's edge from r²SCAN to HSE06. The formation energies above include that change, which is 1.76 eV for the B vacancy (3+), 0.88 eV for the B vacancy (2+, spin 1/2), 0.32 eV for the B vacancy (3−), 0.16 eV for the B vacancy (2−, spin 1/2) and 0.32 eV for interstitial B (−).", "The remaining notes are on the crystal's structure and ground state.", "Another structure of this formula, a measured one (COD 9017847) in space group R-3m, lies 29 meV per atom below the crystal."]}, "run_times": {"this_property": ["Our DFT code, r²SCAN single point (28 atoms, 48 k-points): 5 s on 4 vCPUs (AMD EPYC).", "Our DFT code, HSE06 single point with band energies (28 atoms, 54 k-points, bands at 7 k-points): 84 s on 16 vCPUs (AMD EPYC).", "Our DFT code, r²SCAN single point with band energies (28 atoms, 108 k-points, bands at 4 k-points): 21 s on 4 vCPUs (AMD EPYC 7R43).", "Our DFT code, r²SCAN DFPT Γ-point phonons, permittivity and Born charges with their ground state (28 atoms, 72 k-points, further k-points of its own for the field's response): 5 s on one H100 GPU.", "pydefect, finite-size charge corrections, 50 runs: 2 to 3 s each on 4 vCPUs, summing to 1.9 min.", "Its runs, timed or not, include those on the perfect crystal, and any on an element, but not those behind its hull of competing phases."]}}